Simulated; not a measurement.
{"material": "amorphous Co₇₄P₁₈Nb₈", "nominal_atomic_percent": {"Co": 74.0, "Nb": 8.0, "P": 18.0}, "how_its_cells_were_made": "The learned potential PET-OMat-S 1.0 cooled 4 melts of about 100 atoms (starting temperature 1900 to 2100 K) at 21 to 23 K/ps, with its pressure corrected to DFT's, to 45% of their starting temperature, and then to 300 K in a few ps. VASP, in r²SCAN at one k-point, with collinear spin from a ferromagnetic start, then relaxed each glass's atoms and volume at 0 K. So fast a quench leaves more disorder than a real glass has, and the composition may really crystallise or unmix.", "cell": "Number 1 of 4. One cell's values scatter about the glass's.", "atoms_in_the_cell": {"Co": 74, "Nb": 8, "P": 18}, "structure": {"method": "A learned potential's quench, relaxed in r²SCAN by VASP.", "cubic_cell_side_angstrom": 10.444, "positions_angstrom": {"Co": [[4.17, 3.51, 1.57], [9.11, 5.18, 4.46], [3.45, 0.54, 3.62], [4.22, 1.17, 1.11], [9.95, 1.65, 7.05], [8.69, 7.58, 5.21], [3.78, 5.52, 2.81], [9.29, 2.55, 4.68], [8.3, 2.98, 8.64], [3.9, 4.37, 8.25], [7.17, 7.91, 1.41], [5.32, 1.08, 7.57], [2.47, 6.99, 0.71], [2.6, 8.11, 3.08], [1.52, 8.97, 9.9], [1.32, 0.86, 8.79], [5.56, 6.2, 7.73], [7.32, 5.88, 6.2], [2.37, 6.21, 4.88], [3.15, 9.49, 1.33], [3.95, 5.24, 0.14], [8.18, 4.15, 0.32], [9.26, 6.83, 7.48], [1.21, 3.38, 8.16], [6.56, 10.26, 5.78], [3.38, 6.8, 8.72], [2.7, 2.78, 10.13], [7.68, 5.32, 8.48], [1.19, 6.27, 2.78], [9.44, 0.53, 3.04], [7.8, 9.08, 3.66], [2.18, 9.29, 5.02], [0.05, 8.8, 3.85], [5.52, 9.44, 0.46], [1.08, 4.03, 4.02], [4.35, 9.77, 5.74], [2.62, 3.48, 6.07], [7.97, 9.67, 10.25], [6.04, 7.87, 5.63], [0.92, 7.12, 8.56], [4.97, 2.48, 9.53], [7.5, 1.99, 6.41], [9.18, 7.0, 2.67], [2.87, 0.8, 6.58], [9.55, 7.67, 10.3], [7.72, 0.29, 8.02], [0.69, 8.3, 1.55], [8.86, 4.16, 6.74], [10.28, 10.39, 0.43], [3.66, 0.23, 9.35], [3.78, 7.54, 6.43], [1.82, 5.1, 9.55], [7.21, 3.85, 5.01], [5.56, 7.0, 10.02], [6.1, 5.39, 1.4], [2.2, 2.28, 2.26], [0.56, 5.47, 6.53], [9.88, 9.22, 8.43], [5.96, 4.47, 9.67], [6.21, 3.73, 7.34], [4.69, 7.45, 1.8], [1.32, 10.36, 2.59], [2.58, 9.04, 7.77], [5.76, 3.77, 3.27], [7.55, 7.8, 8.83], [9.95, 5.0, 8.98], [8.3, 2.54, 2.3], [7.12, 0.26, 1.88], [9.95, 4.59, 2.11], [0.56, 8.12, 6.33], [7.3, 1.25, 4.11], [6.29, 2.77, 1.0], [1.99, 4.53, 1.44], [8.1, 1.6, 0.07]], "Nb": [[4.91, 2.04, 5.32], [4.78, 5.06, 5.51], [1.26, 1.36, 4.71], [5.35, 9.42, 3.3], [6.65, 6.51, 3.63], [9.15, 10.29, 5.52], [0.08, 2.84, 0.18], [5.4, 8.98, 8.07]], "P": [[4.28, 7.26, 4.25], [3.4, 2.3, 7.92], [7.67, 6.28, 0.01], [0.21, 6.7, 4.66], [6.18, 0.65, 9.67], [9.02, 9.16, 1.81], [2.63, 5.68, 7.04], [0.39, 3.37, 6.05], [9.56, 0.98, 9.07], [0.91, 10.27, 6.82], [5.48, 1.55, 2.85], [3.81, 8.45, 10.0], [0.34, 5.94, 0.6], [7.85, 4.63, 2.62], [3.26, 3.53, 3.89], [7.74, 8.69, 6.89], [1.94, 0.8, 0.55], [0.05, 2.48, 2.71]]}}, "density": {"method": "The volume that VASP's r²SCAN gave after the learned potential's quench.", "known_error": "Against 31 measured amorphous metals it was 3% high on average, and its root-mean-square error in a change was 9%.", "g_per_cm3": 8.25}}